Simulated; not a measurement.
{"formula": "K3Ca2VF9", "space_group": "P-3m1", "property": "effective masses", "method": {"name": "r²SCAN+U without spin–orbit coupling or phonons, as the bare bands' conductivity masses, averaged over each edge's carriers at 300 K", "program": "The DFT code and BoltzTraP2 26.3.1"}, "notes": ["A carrier's mass is the harmonic mean over directions.", "The distance to the next band is the least at one k-point, among the states within 0.1 eV of the edge.", "A density-of-states mass is that of one band with both spins which would hold as many carriers.", "The moments are held in their order, which a real crystal may have lost at 300 K. Another order, even of nearly the same energy, can halve or double a heavy mass.", "Values are capped at 50 mₑ. A heavier mass is only rough, and the interpolation's noise can make it far too light.", "These masses can depend strongly on the U, and with the same U two codes differed by a quarter in one of our tests. Real carriers in such a crystal may hop as small polarons, which are left out.", "The remaining notes are on the crystal's structure and ground state.", "In our tests on five chlorides and bromides, the gap in r²SCAN with a U was up to 1.5 eV too narrow. We have tested no fluoride, whose gap may be several eV too narrow.", "r²SCAN+U can choose the wrong magnetic order, or give one to a crystal that really has none."], "caution": "Some of these results are doubtful; see the notes after them.", "values": {"electron_mass_mₑ": 0.56, "electron_density_of_states_mass_mₑ": 0.35, "effective_density_of_conduction_states_at_300_K_per_cm3": 5.3e+18, "conduction_bottom_at": "Γ", "distance_to_the_next_conduction_band_of_its_spin_eV": 1.99, "distance_to_the_conduction_bottom_of_the_other_spin_eV": 0.1, "hole_mass_mₑ": 45, "hole_masses_by_direction_mₑ": {"in the ab plane": 30, "along c": "over 50"}, "hole_density_of_states_mass_mₑ": 32, "effective_density_of_valence_states_at_300_K_per_cm3": 4.4e+21, "valence_top_at": "L", "distance_to_the_next_valence_band_of_its_spin_eV": 0.0, "distance_to_the_valence_top_of_the_other_spin_eV": "over 3"}, "structure": {"cell": {"a": 6.101, "c": 7.487}, "sites": [["K", "1a", 0, 0, 0], ["K", "2d", "1/3", "2/3", 0.3389], ["Ca", "2d", "1/3", "2/3", 0.8253], ["V", "1b", 0, 0, 0.5], ["F", "3e", 0.5, 0, 0], ["F", "6i", 0.1612, 0.8388, 0.6576]], "relaxed_in": "r²SCAN+U (U = 1 eV on V)", "starting_structure": "a calculated one from the Alexandria database"}, "ground_state": {"method": "r²SCAN+U", "program": "dft", "energy_above_hull_meV_per_atom": 23, "magnetic_order": "ferromagnetic", "kind_of_order_is_decided_in_this_method": false}, "notes_on_the_results": {"notes": ["Holes, whose edge lies at L: 30.4 mₑ in the ab plane and over 830 along c, with a harmonic mean of 44.7. Their density-of-states mass, that of one band with both spins which would hold as many carriers as all their valleys do, is 31.6 mₑ. At the edge's own wavevector, the next band of its spin lies 0.01 eV lower. Among the states within 0.1 eV of the edge, that vertical distance falls to zero. The other spin's edge lies about 5.28 eV lower.", "The remaining notes are on the crystal's structure and ground state.", "The magnetic order is undecided, since the lowest states are too close to rank with confidence.", "The gap depends on the order: in r²SCAN+U and on the same k-points, another state, with opposed spins and no net moment, has a gap that is 0.05 eV wider."], "on_the_method": {"known_error": "We have no test on magnets or on bands as narrow as its holes', whose masses depend strongly on the functional and the U, and whose real carriers often hop as small polarons."}}, "run_times": {"this_property": ["r²SCAN+U single point with band energies, 5 runs (15 atoms, 144 k-points, spin-polarised): from 20 s (bands at 38 k-points) to 52 s (bands at 320 k-points) on 16 vCPUs, summing to 2.3 min.", "BoltzTraP2, band interpolation and Boltzmann transport (15 atoms, 5 bands, 158 irreducible k-points): 5 s on 4 vCPUs (AMD EPYC).", "Together these used 37 vCPU-minutes."]}}